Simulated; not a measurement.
{"formula": "LiAg2AuBr6", "space_group": "P1", "property": "relaxed structure and formation energy", "method": {"name": "r²SCAN+rVV10", "program": "dft"}, "notes": ["The values with spin–orbit coupling rest on a further run, with no atom moved. All the others leave it out.", "The hull is built from a list of measured and predicted phases of these elements, in the same method. Most of those were relaxed by a learned potential and then loosely by DFT, which in a few left the potential's cell as it was.", "In our tests the cohesive energies of 22 transition metals missed by 0.4 eV per atom on average, and a compound carries its elements' errors in proportion.", "A label such as Ag1 counts that element's sites, in the structure's order.", "The formation energy is relative to bcc Li, fcc Ag, fcc Au and solid Br₂.", "Our list of phases has no other structure of this formula, so none was compared.", "r²SCAN+rVV10 puts Cu's and Ag's filled d levels too high, so such a compound's gap is typically 1 to 2 eV too narrow, and can close."], "caution": "Some of these results are doubtful; see the notes after them.", "values": {"formation_energy_eV_per_atom": -0.554, "energy_above_hull_meV_per_atom": 56, "cohesive_energy_eV_per_atom": 2.62, "band_gap_eV": 0.27, "gap_is_direct": false, "least_direct_gap_eV": 0.44, "density_g_per_cm3": 5.61, "volume_Å3_per_atom": 26.61, "magnetic_order": "none", "formation_energy_with_spin_orbit_eV_per_atom": -0.551, "band_gap_with_spin_orbit_eV": 0.28, "least_direct_gap_with_spin_orbit_eV": 0.44, "dimensions_of_bonding": 3, "is_polar": true, "nearest_neighbours_Å": {"Au–Br": 2.47, "Li–Br": 2.47, "Ag–Br": 2.64}, "neighbours": {"Li": "5 Br (4 at 2.47 to 2.68 and 1 at 3.13 Å) [1 more Br at 3.50 Å]", "Ag1 and Ag2": "6 Br at 2.64 to 3.24 Å [AgBr₆ octahedron, uneven bonds, angles 70 to 108°]", "Au": "6 Br (4 at 2.47 to 2.52 and 2 at 3.32 to 3.33 Å) [AuBr₄ square]", "Br1": "1 Au at 2.49 Å, 1 Li at 2.68 Å and 2 Ag at 3.00 and 3.03 Å", "Br2": "1 Au at 2.48 Å, 2 Ag at 2.74 and 3.24 Å and 1 Li at 3.13 Å", "Br3 and Br4": "1 Li at 2.47 to 2.52 Å, 2 Ag at 2.64 to 2.79 Å and 1 Au at 3.32 to 3.33 Å", "Br5": "1 Au at 2.47 Å and 2 Ag at 2.76 and 2.97 Å", "Br6": "1 Au at 2.52 Å, 1 Li at 2.66 Å and 2 Ag at 2.75 and 3.17 Å"}, "shortest_distances_of_other_pairs_Å": {"Li–Ag": 3.58, "Ag–Au": 3.66}, "lowest_mixture_of_other_formulas": [{"formula": "AgAuBr4", "space_group": "C2/c", "share_of_atoms": 0.6, "formation_energy_eV_per_atom": -0.293, "structure_is_by_analogy": true}, {"formula": "AgBr", "space_group": "Fm-3m", "share_of_atoms": 0.2, "formation_energy_eV_per_atom": -0.436, "structure_is_from": "the Materials Project"}, {"formula": "LiBr", "space_group": "Fm-3m", "share_of_atoms": 0.2, "formation_energy_eV_per_atom": -1.736, "structure_is_from": "the Materials Project"}], "energy_above_that_mixture_meV_per_atom": 56}, "structure": {"cell": {"a": 6.795, "b": 7.189, "c": 6.898, "alpha": 87.8, "beta": 64.86, "gamma": 62.78}, "sites": [["Li", "1a", 0, 0, 0], ["Ag", "1a", 0.6133, 0.6225, 0.1804], ["Ag", "1a", 0.6065, 0.1509, 0.7393], ["Au", "1a", -0.0172, 0.5745, 0.5353], ["Br", "1a", 0.1329, 0.8101, 0.6047], ["Br", "1a", 0.1434, 0.3302, 0.7595], ["Br", "1a", 0.4246, 0.8821, 0.9493], ["Br", "1a", 0.5553, 0.2895, 1.1263], ["Br", "1a", 0.8305, 0.3522, 0.4488], ["Br", "1a", 0.8006, 0.8263, 0.3196]], "relaxed_in": "r²SCAN+rVV10", "before_relaxation": {"source": "a calculated one from the Alexandria database", "space_group": "P1", "cell": {"a": 6.78, "b": 7.349, "c": 7.521, "alpha": 85.74, "beta": 66.14, "gamma": 62.97}, "sites": [["Li", "1a", 0, 0, 0], ["Ag", "1a", 0.585, 0.5818, 0.0464], ["Ag", "1a", 0.6391, 0.0739, 0.6247], ["Au", "1a", 0.0238, 0.4749, 0.3593], ["Br", "1a", 0.1584, 0.7154, 0.4257], ["Br", "1a", 0.2173, 0.2213, 0.5533], ["Br", "1a", 0.4454, 0.8151, 0.7853], ["Br", "1a", 0.6158, 0.2209, 0.9563], ["Br", "1a", 0.8339, 0.2663, 0.3199], ["Br", "1a", 0.8373, 0.7229, 0.1499]]}}, "notes_on_the_results": {"notes": ["DFT reaches this structure both by itself and after a learned potential has taken the relaxation's first steps. No distortion of lower symmetry was looked for, except any that an order of spins or orbitals brings, so the crystal may be unstable against one.", "With a gap as narrow as this crystal's, r²SCAN+rVV10 can put the wrong valley lowest, as it does in Ge.", "The crystal's relaxation moved far from the starting structure.", "Through its 5 Br, Li shares edges with 3 Ag, and corners with 4 Ag and 5 Au. Through its 6 Br, Ag1 shares edges with 1 Li and 3 Au, and corners with 3 Li and 6 Ag (Ag–Br–Ag 121 to 136°). Through its 6 Br, Ag2 shares a face with 1 Au, edges with 2 Li, and corners with 1 Li, 6 Ag (Ag–Br–Ag 121 to 136°) and 3 Au. Through its 6 Br, Au shares a face with 1 Ag, edges with 3 Ag, and corners with 5 Li and 3 Ag.", "No lower state came from starting with parallel or opposed spins.", "The band gap is indirect, from Γ to the zone-boundary point k = (0.5, 0.5, 0). The least direct gap lies at a point near k = (0.38, 0.26, 0.05). Here k is in the reciprocal axes of the conventional cell.", "Spin–orbit coupling changes the gap by at most a third, and on average narrows the direct gaps by under a third of the least one, so the bands are taken not to be inverted by it."], "on_the_method": {"known_error": "On compounds with a large volume per atom in our tests, it missed measured formation enthalpies by 0.06 eV per atom and volumes by 1.7% on average. Its competing phases and elements may have used any of our builds. Put on one zero, their energies agreed within 0.13 meV per atom in nine of ten, but about one magnetic run in fifty ended in another state."}}, "run_times": {"relaxation_and_ground_state": ["The learned potential PET-MAD, first guess at the structure, which DFT may not use (10 atoms): 18 s on 4 vCPUs (AMD EPYC).", "r²SCAN+rVV10 single point, 7 runs (10 atoms): from 8 s (48 k-points, spin-polarised, light settings) to 27 s (192 k-points) on 16 vCPUs (Intel Xeon), summing to 1.9 min.", "r²SCAN+rVV10 single point, 2 runs (10 atoms, 48 k-points): 20 s (light settings) and 27 s on 4 vCPUs (Intel Xeon).", "r²SCAN+rVV10 relaxation, 4 runs (10 atoms): from 9 s (48 k-points, 2 steps) to 55 s (80 k-points, 16 steps) on 16 vCPUs (Intel Xeon), summing to 1.9 min.", "r²SCAN+rVV10 single point with band energies, 3 runs (10 atoms, 100 k-points): from 16 s (bands at 74 k-points) to 21 s (bands at 30 k-points) on 16 vCPUs (Intel Xeon), summing to 57 s.", "r²SCAN+rVV10+SOC single point with band energies, 2 runs (10 atoms, 48 k-points): 28 s (bands at 15 k-points) and 31 s (with a search for the band edges over many further k-points) on 16 vCPUs (Intel Xeon).", "Together these used 96 vCPU-minutes."]}}